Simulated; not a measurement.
{"formula": "W3Mo", "space_group": "P4/mmm", "property": "phonon-limited electrical resistivity", "method": {"name": "Harmonic phonons and their coupling to the electrons by linear response in r²SCAN, without spin–orbit coupling, and then the Boltzmann equation, whose result our own script scales to the converged plasma energy", "program": "dft", "known_error": "In our tests it gave 0.35 to 1.6 times the measured resistivities of 37 compounds, and typically 0.85 times."}, "notes": ["W and Mo are ordered here on sites with like surroundings, over which a real sample may mix them at random. The resistivity is the ordered model's. Scattering by disorder is left out, and can far outweigh the phonons', so the disordered alloy's may be many times higher.", "The mesh of phonons stands for a supercell 13 Å wide. The electrons' smearing of 0.4 eV, with which the phonons were calculated, can hide a weak charge-density wave. For the sums over the Fermi surface, the phonons and their coupling were interpolated onto a much denser mesh.", "The resistivity that is given without an axis is the inverse of the conductivity's mean over directions, the mean free path is a mean too, and the plasma energy a root mean square.", "Spin–orbit coupling is left out, which may matter with W.", "In our tests on 20 superconductors, λ in r²SCAN was typically 1.5 times the value inferred from experiment."], "caution": "Some of these results are doubtful; see the notes after them.", "structure": {"cell": {"a": 4.475, "c": 3.164}, "sites": [["W", "1a", 0, 0, 0], ["W", "2e", 0, 0.5, 0.5], ["Mo", "1c", 0.5, 0.5, 0]], "relaxed_in": "r²SCAN", "starting_structure": "a calculated one from the Alexandria database"}, "values": {"resistivity_300K_microohm_cm": 5.5, "resistivity_by_axis_300K_microohm_cm": {"a": 5.5, "c": 5.6}, "resistivity_rise_300K_percent_per_K": 0.37, "resistivity_77K_microohm_cm": 0.68, "resistivity_of_8nm_wire_along_best_of_three_axes_300K_microohm_cm": 15, "current_weighted_mean_free_path_300K_nm": 16, "drude_lifetime_300K_fs": 16, "electronic_thermal_conductivity_by_wiedemann_franz_300K_W_per_m_K": 130, "plasma_energy_eV": 7.5, "plasma_energy_by_axis_eV": {"a": 7.5, "c": 7.5}, "root_mean_square_fermi_speed_1e6_m_per_s": 0.9, "states_of_both_spins_at_fermi_level_per_eV_per_atom": 0.42, "electron_phonon_coupling_lambda": 0.3, "transport_electron_phonon_coupling": 0.29, "phonon_energy_below_which_half_of_the_transport_coupling_lies_meV": 21, "phonon_energy_below_which_half_of_the_resistivity_at_77K_lies_meV": 20}, "ground_state": {"method": "r²SCAN", "program": "dft", "energy_above_hull_meV_per_atom": 3, "magnetic_order": "none"}, "notes_on_the_results": {"notes": ["The density of states is averaged over much less than 0.1 eV, and a mean over that range differs from it.", "In μΩ cm, the resistivity is 1207 times the transport coupling, λ_tr, over the square of the plasma energy in eV, times 0.94 for how fully 300 K excites the phonons, and times 0.95 for the rest: the current favours the states that scatter least, and the bands change within kT of the Fermi level. The rise with temperature and the value at 77 K are by Ziman's formula, which at 77 K lay 10 to 80% above the full Boltzmann equation in our tests.", "The wire is a square one along a, the best of three directions at right angles, whose walls scatter every electron diffusely. Wires in other directions may differ: in our two tests on cubic metals, they gave up to 7% more in NiAl, and about twice as much in ReO₃.", "The mean free path isn't scaled to the converged plasma energy, and its convergence with the mesh for the Fermi surface wasn't checked. With an eighth of the points on the mesh for the Fermi surface, the resistivity comes out 5% lower, and changes by up to 5% along single directions, and the wire's differs by 4%. The full mesh's density of states is within 3% of the converged one. The phonons' own mesh wasn't refined. At q = (0.5, 0, 0), q = (0.5, 0, 0.5), q = (0.5, 0.5, 0) and q = (0.5, 0.5, 0.5) in the reciprocal axes of the cell that is given, where a distortion would double the primitive cell, the phonons are merely interpolated, so an instability there could be missed."]}, "run_times": {"this_property": ["r²SCAN single point (4 atoms, 175 k-points): 5 s on 4 vCPUs (AMD EPYC).", "r²SCAN relaxation (4 atoms, 588 k-points, 4 steps): 8 s on 4 vCPUs (AMD EPYC).", "r²SCAN relaxation (4 atoms, 3,328 k-points, 4 steps): 9 s on 16 vCPUs (AMD EPYC).", "r²SCAN DFPT electron–phonon coupling with its ground state, Boltzmann resistivity and Eliashberg equations (4 atoms, 972 k-points, 36-point q-mesh, 18,432-point fine k- and q-mesh): 33 min on 60 vCPUs (Intel Xeon).", "Together these used 33 vCPU-hours."]}}